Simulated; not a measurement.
{"formula": "NbWB2", "space_group": "Pmc2_1", "property": "optical response and colour of a metal", "method": {"name": "r²SCAN", "program": "dft", "known_error": "In our tests on 21 metals, its reflectance near 633 nm missed the measured one by 4 percentage points in the median, but by 19 to 28 in copper, TiN and AuAl₂, and in an earlier test by 38 in VN."}, "notes": ["The spectrum is that of independent particles, without local fields or spin–orbit coupling. The free electrons' damping isn't calculated, but taken as 0.1 eV. The transitions between bands are smeared by 0.1 eV, and their lifetimes, which would smooth peaks and dips, are left out.", "A reflectance is a flat surface's at normal incidence, and the colour is that of its mirror reflection in daylight. They and ε are means over polarisations. The film is free-standing and has that mean ε, and the sunlight is AM1.5G. The sphere is far smaller than the wavelength, and a value for a range is a mean over photon energy.", "The lowest plasmon is taken as the first energy at which ε₁ rises through zero with an ε₂ under 2, or under 5 if that zero is sharp."], "caution": "The crystal's structure or ground state is in some doubt; see the notes after the results.", "structure": {"cell": {"a": 3.132, "b": 4.606, "c": 6.014}, "sites": [["Nb", "2a", 0, 0.1282, 0], ["W", "2b", 0.5, 0.3708, 0.3506], ["B", "2a", 0, 0.3577, 0.6397], ["B", "2b", 0.5, 0.1554, 0.7065]], "relaxed_in": "r²SCAN", "starting_structure": "a calculated one from the Alexandria database"}, "values": {"unscreened_plasma_energy_of_free_electrons_eV": 5.8, "least_unscreened_plasma_energy_over_polarisations_eV": 5.46, "polarisation_of_plasmon_and_onset": "along b", "lowest_plasmon_eV": null, "interband_onset_eV": null, "reflectance_percent": {"450 nm": 49, "550 nm": 51, "633 nm": 53, "650 nm": 54}, "permittivity_at_633_nm": {"ε1": -0.74, "ε2": 17}, "interband_ε2": {"0.5 eV": 81, "0.75 eV": 66, "1 eV": 36, "1.25 eV": 27, "1.5 eV": 23, "2 eV": 16, "3 eV": 15, "5 eV": 13}, "plasmonic_quality_−ε1/ε2_at_633_nm": 0.04, "colour_CIELAB": {"L*": 77, "a*": 1, "b*": 2, "C*": 2}, "sunlight_absorbed_by_an_opaque_piece_percent": 38, "daylight_through_a_10_nm_film_percent": 25, "width_of_hyperbolic_range_eV": 0.0, "absorption_of_a_small_sphere_in_water_um2_per_um3": {"400 to 700 nm": 15, "700 to 1350 nm": 4.8}, "mean_interband_ε2_from_800_to_2500_nm": 43}, "ground_state": {"method": "r²SCAN", "program": "dft", "energy_above_hull_meV_per_atom": 10, "magnetic_order": "none"}, "notes_on_the_results": {"notes": ["The free electrons' plasma energy is 5.80 eV (5.5 along a, 6.3 along b and 5.6 along c). The plasmon is given for light polarised along b, where the crystal conducts best. That polarisation's ε₁ first rises through zero at 2.26 eV, but with an ε₂ of 13 that is too damped to count as a plasmon. That polarisation has no plasmon up to 24 eV.", "For light polarised along b, the ε₂ of the transitions between bands is already over 1 at 0.3 eV, the lowest energy that is looked at, so no onset is given.", "At 633 nm, by axis, ε is −2.4 + 15i along a, −3.9 + 14i along b and 4.1 + 21i along c. Depending on the polarisation, it reflects 53% along a, 54% along b and 52% along c, a contrast of 3 points by the unrounded values.", "The absorption of a small sphere of it in water has no strong, clear peak between 0.5 and 5 eV, but rises to 35 μm² per μm³ by 5 eV. The sphere's plasmon needs ε₁ near −3.5 and a small ε₂.", "From 5.32 eV to 6.54 eV, ε₁ is negative for one polarisation and positive for another, and that is the widest of several such stretches. But to count as hyperbolic it has to be larger in size than ε₂ in both, and no such range is 0.05 eV wide. Within that stretch it comes nearest at 6.32 eV, where ε is 1.6 + 12i along a, −1.5 + 9.7i along b and −1.3 + 11i along c.", "The remaining notes are on the crystal's structure and ground state.", "The crystal lies 10 meV per atom above another structure of this formula, one from the Materials Project in space group Amm2."]}, "run_times": {"this_property": ["r²SCAN single point with independent-particle optics (8 atoms, 672 k-points, 336-point k-mesh for the optics, 86 bands, k·p interpolation between the k-points): 82 s on 4 vCPUs (AMD EPYC)."]}}